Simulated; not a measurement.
{"formula": "Sc5Cu4Au", "space_group": "P4/mmm", "property": "optical response and colour of a metal", "method": {"name": "r²SCAN", "program": "dft", "known_error": "In our tests on 21 metals, its reflectance near 633 nm missed the measured one by 4 percentage points in the median, but by 19 to 28 in copper, TiN and AuAl₂, and in an earlier test by 38 in VN."}, "notes": ["The spectrum is that of independent particles, without local fields or spin–orbit coupling. The free electrons' damping isn't calculated, but taken as 0.1 eV. The transitions between bands are smeared by 0.1 eV, and their lifetimes, which would smooth peaks and dips, are left out.", "A reflectance is a flat surface's at normal incidence, and the colour is that of its mirror reflection in daylight. They and ε are means over polarisations. The film is free-standing and has that mean ε, and the sunlight is AM1.5G. The sphere is far smaller than the wavelength, and a value for a range is a mean over photon energy. The dip is the lowest clear local minimum from 390 to 750 nm, and its place is only rough.", "r²SCAN puts the filled d bands of Cu too high, so any transitions from them begin too low, in a true metal by some tenths of an eV.", "The lowest plasmon is taken as the first energy at which ε₁ rises through zero with an ε₂ under 2, or under 5 if that zero is sharp. The strongest peak of energy loss can lie far higher. Over 8 eV ε₁ often grazes zero, so the plasmon can be many eV wide, and another zero could have counted. Its energy hasn't been tested against measurement."], "structure": {"cell": {"a": 3.268, "c": 16.334}, "sites": [["Sc", "1a", 0, 0, 0], ["Sc", "2g", 0, 0, 0.1963], ["Sc", "2g", 0, 0, 0.392], ["Cu", "2h", 0.5, 0.5, 0.0976], ["Cu", "2h", 0.5, 0.5, 0.2939], ["Au", "1d", 0.5, 0.5, 0.5]], "relaxed_in": "r²SCAN", "starting_structure": "a calculated one from the Alexandria database"}, "values": {"unscreened_plasma_energy_of_free_electrons_eV": 4.99, "least_unscreened_plasma_energy_over_polarisations_eV": 4.17, "polarisation_of_plasmon_and_onset": "across c", "lowest_plasmon_eV": 12.74, "interband_onset_eV": null, "reflectance_percent": {"450 nm": 28, "550 nm": 36, "633 nm": 49, "650 nm": 51}, "permittivity_at_633_nm": {"ε1": -3.2, "ε2": 6.5}, "dip_in_reflectance": {"wavelength_nm": 470, "reflectance_percent": 26}, "interband_ε2": {"0.5 eV": 82, "0.75 eV": 31, "1 eV": 13, "1.25 eV": 7.5, "1.5 eV": 6.7, "2 eV": 6.0, "3 eV": 7.9, "5 eV": 8.5}, "plasmonic_quality_−ε1/ε2_at_633_nm": 0.49, "colour_CIELAB": {"L*": 67, "a*": 9, "b*": 12, "C*": 15}, "sunlight_absorbed_by_an_opaque_piece_percent": 40, "daylight_through_a_10_nm_film_percent": 55, "width_of_hyperbolic_range_eV": 0.0, "absorption_of_a_small_sphere_in_water_um2_per_um3": {"400 to 700 nm": 27, "700 to 1350 nm": 8.7}, "mean_interband_ε2_from_800_to_2500_nm": 22}, "ground_state": {"method": "r²SCAN", "program": "dft", "energy_above_hull_meV_per_atom": 10, "magnetic_order": "none"}, "notes_on_the_results": {"notes": ["The free electrons' plasma energy is 4.99 eV (5.4 across c and 4.2 along c). The plasmon is given for light polarised across c, where the crystal conducts best. That polarisation's ε₁ first rises through zero at 2.31 eV, but with an ε₂ of 5.9 that is too damped to count as a plasmon. The lowest zero that is sharp, or has little loss, is the plasmon at 12.74 eV.", "Up to 8 eV, the mean ε₂ of the transitions between bands has local peaks of 9.8 at 3.8 eV and 10 at 5.4 eV. For light polarised across c, the ε₂ of the transitions between bands is already over 1 at 0.3 eV, the lowest energy that is looked at, so no onset is given. A clear window, in which it stays under 1 just above the plasmon, is looked for only where the plasmon lies under 5 eV.", "At 633 nm, depending on the polarisation, it reflects 48% across c and 51% along c, a contrast of 3 points.", "Between 0.5 and 5 eV, a small sphere of it in water absorbs with its most prominent peak at 2.04 eV, where its cross-section for each volume is 33 μm² per μm³ and ε is −2.6 + 6.1i for the polarisation that absorbs most. By 5 eV that cross-section has risen further, to 44. The sphere's plasmon needs ε₁ near −3.5 and a small ε₂.", "From 5.42 eV to 5.54 eV, ε₁ is negative for one polarisation and positive for another. But to count as hyperbolic it has to be larger in size than ε₂ in both, and no such range is 0.05 eV wide. Within that stretch it comes nearest at 5.47 eV, where ε is −0.48 + 10i across c and 0.46 + 9.7i along c."]}, "run_times": {"this_property": ["r²SCAN single point with independent-particle optics (10 atoms, 507 k-points, 157 bands, k·p interpolation between the k-points): 96 s on 4 vCPUs (AMD EPYC)."]}}